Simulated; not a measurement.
{"formula": "ScNi5Si2", "space_group": "Immm", "property": "plasma frequency and Fermi velocity", "method": {"name": "r²SCAN", "program": "The DFT code and BoltzTraP2 26.3.1", "known_error": "In our tests on 28 metals, its plasma frequencies missed the measured ones by 13% in the median and were mostly too high, most of all in the magnets Fe and FeSn, at 1.7 and 2.6 times the measured."}, "notes": ["BoltzTraP2 interpolated the bands from 998 irreducible k-points. The sums over the Fermi surface are at 300 K, without spin–orbit coupling. The plasma frequency is Drude's, unscreened. All electrons are taken to have one mean free path λ, which isn't calculated. Correlations that make electrons heavier are left out."], "structure": {"cell": {"a": 3.433, "b": 6.529, "c": 8.88}, "sites": [["Sc", "2a", 0, 0, 0], ["Ni", "2d", 0.5, 0, 0.5], ["Ni", "8l", 0, 0.1907, 0.3546], ["Si", "4j", 0.5, 0, 0.2491]], "relaxed_in": "r²SCAN", "starting_structure": "a calculated one from the Alexandria database"}, "values": {"plasma_frequency_eV": 3.18, "rms_fermi_velocity_1e5_m_per_s": 3.12, "resistivity_times_mean_free_path_1e-16_ohm_m2": 17.4, "lowest_plasma_frequency_eV": 3.08, "highest_plasma_frequency_eV": 3.34, "resistivity_times_mean_free_path_along_best_axis_1e-16_ohm_m2": 13.3, "resistivity_times_mean_free_path_along_worst_axis_1e-16_ohm_m2": 21.1}, "ground_state": {"method": "r²SCAN", "program": "dft", "energy_above_hull_meV_per_atom": 75, "magnetic_order": "none"}, "notes_on_the_results": {"notes": ["The plasma frequency is 3.34 eV along b, 3.11 along a and 3.08 along c, with a root mean square of 3.18. On their own k-mesh, these sums have 0.49 states per eV and atom at the Fermi level.", "The resistivity times λ is 13.3 × 10⁻¹⁶ Ω m² along b, 20.4 along a and 21.1 along c, with a harmonic mean of 17.4."]}, "run_times": {"this_property": ["r²SCAN single point with band energies (8 atoms, 576 k-points, bands at 144 k-points): 20 s on 4 vCPUs (AMD EPYC).", "r²SCAN single point with band energies, 4 runs (8 atoms, 576 k-points): from 9 s (bands at 320 k-points) to 12 s (bands at 998 k-points) on 16 vCPUs (AMD EPYC), summing to 43 s.", "BoltzTraP2, band interpolation and Boltzmann transport, 3 runs (8 atoms, 6 bands): from 3 s (144 irreducible k-points) to 6 s (998 irreducible k-points) on 4 vCPUs (Intel Xeon), summing to 12 s.", "Together these used 14 vCPU-minutes."]}}